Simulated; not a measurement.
{"formula": "MgV4O4(PO4)4", "space_group": "P-1", "property": "relaxed structure and formation energy", "method": {"name": "r²SCAN+U (U = 1 eV on V)", "program": "dft", "known_error": "On oxides and halides with a U in our tests, it missed measured formation enthalpies by 0.03 eV per atom and volumes by 1% on average. Its competing phases and elements may have used any of our builds. Put on one zero, their energies agreed within 0.13 meV per atom in nine of ten, but about one magnetic run in fifty ended in another state."}, "notes": ["A learned potential took the relaxation's first steps, and DFT finished it. No distortion of lower symmetry was looked for, except any that an order of spins or orbitals brings, so the crystal may be unstable against one.", "The hull is built from a list of measured and predicted phases of these elements, in the same method. Most of those were relaxed by a learned potential and then loosely by DFT, which in a few left the potential's cell as it was.", "The energies of the metals with a U, and of O₂, F₂ and Cl₂, each have a shift that is fitted to measured formation enthalpies.", "A label such as V1 counts that element's sites, in the structure's order.", "The formation energy is relative to hcp Mg, V's fitted energy, black P (measured enthalpies usually start from red P or else from white P, which lies higher) and O₂'s fitted energy.", "In our tests on six oxides and oxyhalides of Ti or V with one d electron, the gap in r²SCAN with a U was 0.1 to 0.7 eV too narrow in three, but about 0.8 too wide in the three whose measured gaps are only 0.1 to 0.2 eV.", "r²SCAN+U can choose the wrong magnetic order, or give one to a crystal that really has none.", "A U can give moments to a compound with one d electron that really has none, as it does the metal SrVO₃, and VO₂, whose ions really pair."], "caution": "Some of these results are doubtful; see the notes after them.", "values": {"formation_energy_eV_per_atom": -2.46, "energy_above_hull_meV_per_atom": 62, "band_gap_eV": 0.3, "gap_is_direct": false, "least_direct_gap_eV": 0.41, "density_g_per_cm3": 3.4, "volume_Å3_per_atom": 11.32, "magnetic_order": "ferromagnetic", "kind_of_order_is_decided_in_this_method": false, "net_moment_μB_per_formula_unit": 2.0, "dimensions_of_bonding": 3, "is_polar": false, "nearest_neighbours_Å": {"P–O": 1.52, "V–O": 1.73, "Mg–O": 2.02}, "neighbours": {"Mg": "6 O (2 at 2.02, 2 at 2.06 and 2 at 2.15 Å) [MgO₆ octahedron, angles 74 to 106°]", "V1 and V2": "6 O at 1.81 to 1.93 Å [VO₆ octahedron, angles 87 to 93°]", "V3": "6 O at 1.73 to 2.14 Å [VO₆ octahedron, uneven bonds, angles 76 to 106°]", "P1 and P2": "4 O at 1.52 to 1.55 Å", "O1, O2, O4, O8, O9 and O10": "1 P at 1.52 to 1.54 Å and 1 V at 1.83 to 1.93 Å (P–O–V 135 to 152°)", "O3": "2 V at 1.81 and 1.97 Å and 1 Mg at 2.15 Å", "O5 and O7": "1 P at 1.54 to 1.55 Å, 1 Mg at 2.02 to 2.06 Å and 1 V at 2.05 to 2.14 Å", "O6": "2 V at 1.73 and 1.81 Å (147° apart)"}, "shortest_distances_of_other_pairs_Å": {"Mg–V": 2.79, "V–V": 3.41}, "lowest_mixture_of_other_formulas": [{"formula": "Mg(VO)2(PO4)2", "space_group": "P2_1/c", "share_of_atoms": 0.517, "formation_energy_eV_per_atom": -2.638, "structure_is_by_analogy": true}, {"formula": "VO(PO4)", "space_group": "P4/n", "share_of_atoms": 0.483, "formation_energy_eV_per_atom": -2.397, "structure_is_from": "the Materials Project"}], "energy_above_that_mixture_meV_per_atom": 62}, "structure": {"cell": {"a": 5.15, "b": 7.225, "c": 10.042, "alpha": 99.47, "beta": 104.2, "gamma": 109.72}, "sites": [["Mg", "1a", 0, 0, 0], ["V", "1b", 0, 0, 0.5], ["V", "1c", 0, 0.5, 0], ["V", "2i", 0.2123, 0.2712, 0.2709], ["P", "2i", 0.1399, 0.4408, 0.7076], ["P", "2i", 0.4606, 0.0566, 0.7951], ["O", "2i", 0.0187, 0.785, 0.375], ["O", "2i", 0.0449, 0.4444, 0.3446], ["O", "2i", 0.1023, 0.3192, 0.0818], ["O", "2i", 0.1949, 0.4587, 0.8674], ["O", "2i", 0.1937, 0.9793, 0.8447], ["O", "2i", 0.2109, 0.1686, 0.4153], ["O", "2i", 0.351, 0.0682, 0.1727], ["O", "2i", 0.3503, 0.027, 0.6332], ["O", "2i", 0.3547, 0.718, 0.1279], ["O", "2i", 0.4287, 0.5198, 0.6766]], "relaxed_in": "r²SCAN+U (U = 1 eV on V)", "before_relaxation": {"source": "a calculated one from the Alexandria database", "space_group": "P-1", "cell": {"a": 5.23, "b": 7.344, "c": 10.212, "alpha": 99.28, "beta": 104.54, "gamma": 109.63}, "sites": [["Mg", "1a", 0, 0, 0], ["V", "1b", 0, 0, 0.5], ["V", "1c", 0, 0.5, 0], ["V", "2i", 0.2182, 0.2695, 0.269], ["P", "2i", 0.1245, 0.4392, 0.703], ["P", "2i", 0.458, 0.0588, 0.7996], ["O", "2i", 0.0276, 0.7822, 0.3844], ["O", "2i", 0.0657, 0.4501, 0.3467], ["O", "2i", 0.1106, 0.3205, 0.0829], ["O", "2i", 0.1706, 0.4468, 0.8604], ["O", "2i", 0.1919, 0.9749, 0.8466], ["O", "2i", 0.212, 0.1629, 0.414], ["O", "2i", 0.3487, 0.062, 0.1708], ["O", "2i", 0.3512, 0.0365, 0.6398], ["O", "2i", 0.3644, 0.7193, 0.1183], ["O", "2i", 0.4142, 0.5249, 0.678]]}}, "notes_on_the_results": {"notes": ["Through its 6 O, Mg shares faces with 2 V, and corners with 2 V and 4 P. Through its 6 O, V1 shares corners with 2 V (V–O–V 147°) and 4 P. Through its 6 O, V2 shares corners with 2 Mg, 2 V (V–O–V 140°) and 4 P. Through its 6 O, V3 shares a face with 1 Mg, and corners with 2 V (V–O–V 140 to 147°) and 4 P. Through its 4 O, P1 shares corners with 4 V. Through its 4 O, P2 shares corners with 2 Mg and 4 V.", "No other structure of this formula was found to lie lower.", "The magnetic order is undecided, since the lowest states are too close to rank with confidence.", "Occupations of the d shells' natural orbitals, out of 1 for each spin, with U = 1 eV on V: V1, majority 0.40, 0.37, 0.34, 0.27, 0.26 and minority 0.36, 0.33, 0.25, 0.24, 0.22; V2, majority 0.38, 0.33, 0.32, 0.27, 0.24 and minority 0.37, 0.32, 0.31, 0.26, 0.23; V3, majority 0.94, 0.34, 0.30, 0.25, 0.23 and minority 0.30, 0.26, 0.21, 0.18, 0.11.", "The electrons with a U may settle in several states, and this is the lowest that a search found in this cell.", "The band gap is indirect, from the zone-boundary point k = (0.5, 0, 0) to Γ. Both edges of the gap belong to the majority spin. The least direct gap within one spin lies at the zone-boundary point k = (−0.5, 0.5, 0.5). Here k is in the reciprocal axes of the conventional cell."]}, "run_times": {"relaxation_and_ground_state": ["The learned potential PET-OMat, first guess at the structure, which DFT may not use (29 atoms): 15 s on 4 vCPUs (AMD EPYC).", "r²SCAN+U single point, 27 runs: from 10 s (29 atoms, 18 k-points, spin-polarised, light settings) to 97 s (58 atoms, 60 k-points, spin-polarised) on 16 vCPUs, summing to 20 min.", "r²SCAN+U search for the lowest filling of the orbitals, 2 runs (29 atoms, 8 k-points, spin-polarised, light settings): 29 s to 2.0 min each on 4 vCPUs (AMD EPYC).", "r²SCAN+U relaxation, 5 runs: from 35 s (29 atoms, 64 k-points, 9 steps) to 2.9 min (58 atoms, 36 k-points, spin-polarised, 9 steps) on 16 vCPUs (AMD EPYC), summing to 7.8 min.", "r²SCAN+U single point with band energies, 3 runs (29 atoms, 120 k-points, spin-polarised): from 32 s (bands at 15 k-points) to 96 s (bands at 272 k-points) on 16 vCPUs (AMD EPYC), summing to 2.8 min.", "Together these used 8.3 vCPU-hours."]}}